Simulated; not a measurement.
{"formula": "AlNbO4", "space_group": "P2/c", "property": "relaxed structure and formation energy", "method": {"name": "r²SCAN", "program": "dft", "known_error": "On oxides and halides in our tests, it missed measured formation enthalpies by 0.07 eV per atom and volumes by 1% on average. Its competing phases and elements may have used any of our builds. Put on one zero, their energies agreed within 0.13 meV per atom in nine of ten, but about one magnetic run in fifty ended in another state."}, "notes": ["A learned potential took the relaxation's first steps, and DFT finished it. No distortion of lower symmetry was looked for, except any that an order of spins or orbitals brings, so the crystal may be unstable against one.", "The hull is built from a list of measured and predicted phases of these elements, in the same method. Most of those were relaxed by a learned potential and then loosely by DFT, which in a few left the potential's cell as it was.", "In our tests the cohesive energies of 22 transition metals missed by 0.4 eV per atom on average, and a compound carries its elements' errors in proportion.", "A label such as O1 counts that element's sites, in the structure's order.", "The formation energy is relative to fcc Al, bcc Nb and O₂ molecules.", "In a wide-gap oxide of Ti, V, Nb, Ta, Mo or W, the gap in r²SCAN is typically 0 to 15% below the measured edge of absorption, by our tests."], "values": {"formation_energy_eV_per_atom": -3.076, "energy_above_hull_meV_per_atom": 15, "cohesive_energy_eV_per_atom": 6.64, "band_gap_eV": 3.7, "gap_is_direct": false, "least_direct_gap_eV": 3.84, "density_g_per_cm3": 5.07, "volume_Å3_per_atom": 10.03, "magnetic_order": "none", "dimensions_of_bonding": 3, "is_polar": false, "nearest_neighbours_Å": {"Al–O": 1.88, "Nb–O": 1.9}, "neighbours": {"Al": "6 O (2 at 1.88, 2 at 1.90 and 2 at 1.96 Å) [AlO₆ octahedron, angles 79 to 99°]", "Nb": "6 O (2 at 1.90, 2 at 1.96 and 2 at 2.15 Å) [NbO₆ octahedron, uneven bonds, angles 78 to 110°]", "O1": "2 Al at 1.90 and 1.96 Å and 1 Nb at 1.90 Å", "O2": "1 Al at 1.88 Å and 2 Nb at 1.96 and 2.15 Å"}, "shortest_distances_of_other_pairs_Å": {"Al–Al": 2.98, "Nb–Nb": 3.19, "Al–Nb": 3.38}, "lowest_mixture_of_other_formulas": [{"formula": "Nb2O5", "space_group": "C2/c", "share_of_atoms": 0.583, "formation_energy_eV_per_atom": -2.889, "structure_is_from": "the Materials Project"}, {"formula": "Al2O3", "space_group": "R-3c", "share_of_atoms": 0.417, "formation_energy_eV_per_atom": -3.308, "structure_is_from": "the Materials Project"}], "energy_above_that_mixture_meV_per_atom": -12}, "structure": {"cell": {"a": 4.542, "b": 5.45, "c": 4.867, "beta": 91.88}, "sites": [["Al", "2e", 0, 0.1572, 0.25], ["Nb", "2f", 0.5, 0.6894, 0.25], ["O", "4g", 0.2227, 0.11, 0.9299], ["O", "4g", 0.2665, 0.3817, 0.4137]], "relaxed_in": "r²SCAN", "before_relaxation": {"source": "a calculated one from the Alexandria database", "space_group": "P2/c", "cell": {"a": 4.594, "b": 5.528, "c": 4.928, "beta": 91.73}, "sites": [["Al", "2e", 0, 0.1563, 0.25], ["Nb", "2f", 0.5, 0.6884, 0.25], ["O", "4g", 0.2214, 0.1102, 0.9297], ["O", "4g", 0.2659, 0.3802, 0.4122]]}}, "notes_on_the_results": {"notes": ["Through its 6 O, Al shares edges with 2 Al, and corners with 8 Nb. Through its 6 O, Nb shares edges with 2 Nb, and corners with 8 Al.", "The crystal lies 15 meV per atom above another structure of this formula, one from the Materials Project in space group C2/m. That structure has a formation energy of −3.091 eV per atom and 11.8 Å³ per atom, and is listed with 12 atoms in its primitive cell. On its own mesh of k-points, that structure's gap is 4.1 eV in r²SCAN.", "The relaxed crystal is itself among the listed phases, one built by analogy with a form of InNbO₄.", "No moments survive from a start with parallel spins.", "The band gap is indirect, from a point near k = (0.26, 0, −0.06) to a point near k = (0.08, 0.01, −0.47). The least direct gap lies at Γ. Here k is in the reciprocal axes of the conventional cell."]}, "run_times": {"relaxation_and_ground_state": ["The learned potential PET-MAD, first guess at the structure, which DFT may not use (12 atoms): 17 s on 4 vCPUs (AMD EPYC).", "r²SCAN single point, 2 runs (12 atoms): 12 s (90 k-points, spin-polarised) and 14 s (320 k-points) on 4 vCPUs (AMD EPYC).", "r²SCAN relaxation (12 atoms, 90 k-points, 6 steps): 13 s on 4 vCPUs (AMD EPYC).", "r²SCAN single point with band energies (12 atoms, 90 k-points, bands at 157 k-points): 8 s on 16 vCPUs (AMD EPYC).", "r²SCAN single point with band energies, 2 runs (12 atoms, 90 k-points): 10 s (bands at 15 k-points) and 13 s (bands at 39 k-points) on 4 vCPUs.", "Together these used 7.4 vCPU-minutes."]}}